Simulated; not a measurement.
{"formula": "La3Pd2Al4", "space_group": "C2/m", "property": "relaxed structure and formation energy", "method": {"name": "r²SCAN", "program": "dft", "known_error": "On alloys and other crystals with few anions or none in our tests, it missed measured formation enthalpies by 0.05 eV per atom and volumes by 1.5% on average. Its competing phases and elements may have used any of our builds. Put on one zero, their energies agreed within 0.13 meV per atom in nine of ten, but about one magnetic run in fifty ended in another state."}, "notes": ["DFT took every step of the relaxation. No distortion of lower symmetry was looked for, except any that an order of spins or orbitals brings, so the crystal may be unstable against one.", "The hull is built from a list of measured and predicted phases of these elements, in the same method. Most of those were relaxed by a learned potential and then loosely by DFT, which in a few left the potential's cell as it was.", "In our tests the cohesive energies of 22 transition metals missed by 0.4 eV per atom on average, and a compound carries its elements' errors in proportion.", "The states at the Fermi level are averaged over about 0.1 eV.", "A label such as La1 counts that element's sites, in the structure's order.", "The formation energy is relative to double hcp La, fcc Pd (ferromagnetic in r²SCAN, unlike the real metal; the moments lower that metal by about 10 meV per Pd atom) and fcc Al."], "caution": "Some of these results are doubtful; see the notes after them.", "structure": {"cell": {"a": 11.141, "b": 4.58, "c": 8.532, "beta": 102.32}, "sites": [["La", "2a", 0, 0, 0], ["La", "4i", 0.3951, 0, 0.2986], ["Pd", "4i", 0.3085, 0, 0.6358], ["Al", "4i", 0.1136, 0, 0.4172], ["Al", "4i", 0.2783, 0, 0.9196]], "relaxed_in": "r²SCAN", "before_relaxation": {"source": "a calculated one from the Alexandria database", "space_group": "C2/m", "cell": {"a": 11.014, "b": 4.614, "c": 8.573, "beta": 102.57}, "sites": [["La", "2a", 0, 0, 0], ["La", "4i", 0.3921, 0, 0.2986], ["Pd", "4i", 0.3121, 0, 0.6401], ["Al", "4i", 0.1106, 0, 0.4184], ["Al", "4i", 0.2786, 0, 0.921]]}}, "values": {"formation_energy_eV_per_atom": -0.648, "energy_above_hull_meV_per_atom": 91, "cohesive_energy_eV_per_atom": 4.47, "band_gap_eV": 0.0, "states_at_fermi_level_per_eV_per_atom": 0.71, "unenhanced_sommerfeld_coefficient_mJ_per_K2_per_mol_of_atoms": 1.68, "density_g_per_cm3": 5.76, "volume_Å3_per_atom": 23.63, "magnetic_order": "none", "dimensions_of_bonding": 3, "is_polar": false, "nearest_neighbours_Å": {"Pd–Al": 2.51, "La–Al": 3.22}, "neighbours": {"La1": "8 Al (2 at 3.32, 4 at 3.33 and 2 at 3.51 Å) and 4 La at 3.79 Å", "La2": "8 Al at 3.22 to 3.50 Å, 4 Pd (1 at 3.22, 1 at 3.23 and 2 at 3.35 Å) and 3 La (1 at 3.72 and 2 at 3.79 Å)", "Pd": "4 Al (1 at 2.51, 2 at 2.52 and 1 at 2.54 Å), 4 La (1 at 3.22, 1 at 3.23 and 2 at 3.35 Å) and 2 Pd at 3.32 Å", "Al1": "3 Pd (2 at 2.52 and 1 at 2.54 Å), 1 Al at 3.15 Å and 6 La at 3.34 to 3.51 Å", "Al2": "1 Pd at 2.51 Å, 2 Al at 2.81 Å and 6 La at 3.22 to 3.33 Å"}, "lowest_mixture_of_other_formulas": [{"formula": "LaPdAl", "space_group": "Pnma", "share_of_atoms": 0.667, "formation_energy_eV_per_atom": -0.838, "structure_is_by_analogy": true}, {"formula": "LaAl2", "space_group": "Fd-3m", "share_of_atoms": 0.333, "formation_energy_eV_per_atom": -0.541, "structure_is_from": "the Materials Project"}], "energy_above_that_mixture_meV_per_atom": 91, "lower_form_from_a_second_start": {"space_group": "C2/m", "cell": {"a": 11.204, "b": 4.403, "c": 9.256, "beta": 109.22}, "sites": [["La", "2a", 0, 0, 0], ["La", "4i", 0.403, 0, 0.3094], ["Pd", "4i", 0.3319, 0, 0.6944], ["Al", "4i", 0.1562, 0, 0.435], ["Al", "4i", 0.271, 0, 0.9321]]}}, "notes_on_the_results": {"notes": ["Started from a learned potential's guess instead, DFT relaxes the crystal into another form, with space group C2/m and 23.96 Å³ per atom, which is 26 meV per atom lower.", "Neighbours in that form: La1 has 8 Al (4 at 3.28, 2 at 3.30 and 2 at 3.83 Å), 4 Pd at 3.59 Å and 4 La at 4.03 Å. La2 has 3 Pd (1 at 2.98 and 2 at 3.42 Å), 8 Al at 3.28 to 3.47 Å and 3 La (1 at 3.48 and 2 at 4.03 Å) [1 more Pd at 3.90 Å]. Pd has 4 Al (1 at 2.51, 2 at 2.53 and 1 at 2.56 Å) and 5 La (1 at 2.98, 2 at 3.42 and 2 at 3.59 Å). Al1 has 3 Pd (2 at 2.53 and 1 at 2.56 Å), 2 Al at 3.01 Å and 6 La at 3.33 to 3.83 Å. Al2 has 1 Pd at 2.51 Å, 2 Al at 2.65 Å and 6 La (4 at 3.28, 1 at 3.30 and 1 at 3.31 Å).", "The other values and the later notes are of the crystal, and not of that form.", "Another structure of this formula, one from Alexandria in space group C2/m too but with its atoms arranged differently, lies 41 meV per atom below the crystal. That structure has a formation energy of −0.689 eV per atom and 23.5 Å³ per atom, and is listed with 9 atoms in its primitive cell. On its own mesh of k-points, that structure's gap is zero in r²SCAN.", "No lower state came from starting with parallel spins."]}, "run_times": {"relaxation_and_ground_state": ["The learned potential PET-MAD, first guess at the structure, which DFT may not use (9 atoms): 12 s on 4 vCPUs (AMD EPYC).", "r²SCAN single point, 4 runs (9 atoms): from 7 s (180 k-points, light settings) to 22 s (50 k-points, spin-polarised) on 4 vCPUs, summing to 60 s.", "r²SCAN single point, 6 runs (9 atoms): from 7 s (450 k-points) to 15 s (180 k-points, spin-polarised, light settings) on 16 vCPUs, summing to 67 s.", "r²SCAN relaxation, 3 runs (9 atoms): from 6 s (72 k-points, 4 steps) to 27 s (240 k-points, 8 steps) on 16 vCPUs (Intel Xeon), summing to 53 s.", "r²SCAN single point with band energies (9 atoms, 240 k-points, bands at 324 k-points): 14 s on 16 vCPUs (Intel Xeon).", "Together these used 41 vCPU-minutes."]}}